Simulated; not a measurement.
{"formula": "ZnAl2Se2S2", "space_group": "C2", "property": "second-order optical susceptibility", "method": {"name": "r²SCAN perturbation theory to third order, for the electrons at low frequency with the ions held", "program": "The DFT code, with our own scripts for the figures over directions", "known_error": "In our tests on 17 crystals with gaps over 1.5 eV in r²SCAN, a main entry was typically 15% from the one measured with infrared light and at worst 3 times it, in NaNO₂, and small entries were far rougher."}, "notes": ["The response has local fields but no excitons, and keeps r²SCAN's own gap, which is about 3.0 eV on its k-mesh, though a mesh can miss the band edges.", "d is half of χ⁽²⁾, in Voigt's notation with x along a, y along b and z normal to both. Symmetry, and Kleinman's at low frequency, gives the entries that aren't listed, and all change sign in the inverted crystal.", "A powder's d is Kurtz and Perry's root mean square over orientations, which ignores phase matching. The largest d is a size, without its sign.", "Miller's ratio is the powder's d over the cube of the mean linear susceptibility.", "The remaining notes are on the crystal's structure and ground state.", "The gap in r²SCAN is typically 20 to 30% too narrow, by our tests."], "caution": "The crystal's structure or ground state is in some doubt; see the notes after the results.", "values": {"powder_d_pm_per_V": 8.57, "largest_d_with_pump_and_harmonic_polarised_alike_pm_per_V": 12.1, "light_polarised_for_that_d": "at θ = 34° from z and φ = 94° from x", "d_pm_per_V": {"d23": -10.7, "d16": 9.4, "d22": 1.82, "d14": 0.87}, "refractive_indices_for_light_polarised": {"at θ = 88° from z and φ = 180° from x": 2.266, "along b": 2.27, "at θ = 2° from z and φ = 0° from x": 2.292}, "miller_ratio_pm_per_V": 0.117}, "structure": {"cell": {"a": 7.628, "b": 10.602, "c": 5.439, "beta": 134.18}, "sites": [["Zn", "2a", 0, 0, 0], ["Al", "2a", 0, 0.4998, 0], ["Al", "2b", 0, 0.7402, 0.5], ["Se", "4c", 0.2345, 0.3641, 0.4903], ["S", "4c", 0.2372, 0.624, 0.9884]], "relaxed_in": "r²SCAN", "starting_structure": "a calculated one from the Materials Project"}, "ground_state": {"method": "r²SCAN", "program": "dft", "energy_above_hull_meV_per_atom": 9, "magnetic_order": "none"}, "notes_on_the_results": {"notes": ["The remaining notes are on the crystal's structure and ground state.", "Learned potentials relaxed some other structures of this formula and put them higher, and DFT didn't calculate them, so one may still be lower."]}, "run_times": {"this_property": ["r²SCAN DFPT Raman tensors and χ⁽²⁾ with their ground state (7 atoms, 3×3×3 k-mesh, 200-point k-mesh for the density and further k-points of its own for the field's response): 1.8 min on 16 vCPUs (AMD EPYC)."]}}